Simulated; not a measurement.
{"material": "amorphous SiO₂/largely crystalline HfO₂ with an oxide layer of 75% Al and 25% Ag", "family": "dipole layers between amorphous silica and largely crystalline hafnia", "design": {"dopant": "Al", "codopant": "Ag", "share": 25}, "added_cations_1e14_per_cm2": {"Ag": 1.81, "Al": 5.44}, "method": "Learned potentials made this structure. NEP89 quenched the two films, and PET-MAD relaxed them, and then, with every mass set to 25 u, melted the middle of the stack at 5000 K, held it at 3200 K for 4.5 ps, cooled it to 1400 K in 9 ps and then to 100 K, and relaxed it. r²SCAN at 500 eV (PAW, Γ point, dipole correction) then relaxed it for up to 12 steps, towards 0.12 eV/Å. Atoms tagged 0 stayed where the potentials put them, and those tagged 2 moved as one body. The undoped stacks' and crystalline oxides' values were calculated beforehand in the DFT code, with the same PAW files. A threshold shift is the vacuum step of a blank, which is the same stack with a layer of HfO₂, less this stack's.", "check_against_measurements": "This method missed its check: for six elements, differences between mean shifts were 0.32 V off, where 0.25 was allowed and predicting no change gives 0.44. That supports a large change's direction, and not its size. The other quantities are unchecked. No measured shift was compared for Ag. Measured with Al alone, in other stacks: +40 mV for each 10¹⁴/cm² (Suarez-Segovia et al., IEEE Electron Device Letters), and +0.12 V for 0.56 nm of its oxide (Zheng et al., IEEE Transactions on Electron Devices, 2022).", "limits": "There is no silicon channel, gate metal or fixed charge, and the layer was put at the interface by hand. The potentials have no explicit long-range electrostatics. PET-MAD's energies favour large dipoles more than r²SCAN's do, so it probably exaggerates differences between layers. The slab's free faces can set its gap. The melt's height is fixed by an assumed volume for each oxide, which the added thickness mostly repeats.", "note": "This is one small glass. Its step scatters from glass to glass by 0.6 to 1.2 V, depending on the layer, so only the mean of many is a prediction. A state's shares are as the DFT code divides it among the atoms, and another division would give other shares.", "zero_of_the_shifts": "The blank only adds HfO₂ to HfO₂, which should shift nothing, yet its vacuum step lies 0.26 ± 0.05 V from that of the stack with no layer, for an unknown cause. So the zero of these shifts is unsure by about that much, and those from the blank were mostly more negative than the measured ones.", "threshold_shift_of_all_cells_V": {"mean": -0.353, "standard_error": 0.078, "cells": 125, "mean_from_the_stack_with_no_layer": -0.095}, "r2SCAN": {"vacuum_step_hafnia_less_silica_eV": -1.712, "slab_gap_eV": 3.341, "highest_filled_state_shares": {"O": 0.39, "Si": 0.01, "Hf": 0.0, "Al": 0.01, "Ag": 0.59}, "lowest_empty_state_shares": {"O": 0.39, "Si": 0.0, "Hf": 0.58, "Al": 0.01, "Ag": 0.02}, "threshold_shift_V": -0.129, "largest_force_left_eV_per_angstrom": 0.12, "dopants": {"Ag": {"effective_coordination_number": 2.84, "oxygen_bond_angstrom": 2.278, "share_of_its_oxygens_on_Si": 0.8, "share_of_its_oxygens_on_Hf": 0.0}, "Al": {"effective_coordination_number": 4.04, "oxygen_bond_angstrom": 1.774, "share_of_its_oxygens_on_Si": 0.53, "share_of_its_oxygens_on_Hf": 0.42}}, "Si_O_Si_bridges": 40, "oxygens_on_one_Si": 16, "O_O_bonds": 0}, "structure_from_the_learned_potentials": {"cell_angstrom": [10.5, 10.5, 29.0], "elements": "O Si O Si O O Si Si O Si O Si O O O O Si O O O O Si Si O O O Si O O O O O Si O O O O Si O O O O Si O O Si Si Si O O O Si O O Si O O O O O O Si Si O O O O O Si Si Si Si O Hf O O Hf O O O Hf Hf O O O Hf O Hf O Hf O O Hf O O O O Hf O O O O O Hf Hf O O Hf Hf O O Hf Hf O Hf O O Hf O O O O O O O O Hf O Hf O Hf O O O O O O Hf O O O Hf Hf Hf O O O O Al O Ag O Ag O Al Al O Al O Al Al O", "tags": "001110000111110001010111100110010101011101101011111100110110000000000011112222222112121111212222121111112121222222222121111222211122121211112111111111111111111111", "positions_angstrom": [[10.264, 2.8, 5.619], [2.263, 7.018, 7.164], [4.192, 4.923, 12.801], [1.364, 8.156, 15.028], [3.917, 7.658, 11.195], [3.798, 2.827, 8.409], [10.419, 5.594, 7.659], [8.931, 3.667, 6.128], [3.517, 6.931, 6.161], [5.214, 8.291, 11.948], [3.51, 3.356, 10.89], [4.509, 2.622, 9.886], [6.103, 3.053, 9.98], [5.812, 9.271, 10.846], [2.628, 7.058, 8.744], [5.298, 7.05, 7.984], [6.586, 6.3, 8.577], [0.684, 1.375, 13.552], [7.691, 7.498, 8.642], [8.788, 6.655, 10.816], [1.378, 5.684, 6.98], [0.288, 10.439, 13.042], [7.592, 9.274, 19.074], [8.907, 2.734, 10.082], [0.598, 10.425, 11.421], [4.754, 1.205, 6.467], [3.985, 2.627, 6.804], [7.277, 0.754, 10.218], [9.149, 10.182, 13.218], [5.816, 10.239, 8.438], [1.142, 0.468, 6.25], [7.679, 8.786, 15.046], [9.658, 3.0, 8.689], [8.034, 9.698, 17.579], [2.437, 2.69, 6.256], [9.475, 10.5, 15.708], [10.167, 6.987, 8.436], [7.301, 6.149, 11.4], [1.598, 3.946, 12.691], [5.086, 8.967, 13.392], [7.506, 3.908, 5.342], [1.38, 8.138, 10.658], [5.841, 0.083, 9.986], [3.308, 9.922, 7.56], [7.45, 2.368, 12.236], [5.055, 7.336, 6.397], [0.563, 9.446, 10.143], [9.057, 7.566, 9.468], [6.441, 5.746, 10.08], [1.15, 9.303, 13.882], [9.503, 9.021, 9.923], [2.938, 4.471, 11.921], [1.452, 8.335, 6.656], [1.031, 9.946, 8.656], [2.622, 7.147, 10.375], [4.558, 1.041, 10.287], [5.306, 8.948, 6.174], [2.302, 5.676, 10.977], [7.662, 5.046, 12.454], [5.923, 6.235, 5.532], [10.247, 4.506, 8.842], [1.723, 9.815, 7.234], [6.281, 4.722, 6.103], [6.855, 5.044, 7.592], [4.933, 3.802, 6.175], [8.547, 2.899, 7.511], [9.44, 5.187, 6.438], [0.447, 2.175, 8.104], [0.943, 2.064, 6.535], [4.836, 10.209, 7.132], [8.307, 10.303, 14.599], [7.421, 2.289, 10.658], [6.377, 3.719, 14.527], [4.579, 9.726, 17.911], [0.611, 6.439, 23.595], [0.606, 8.88, 23.656], [9.36, 2.493, 23.234], [2.356, 6.488, 21.636], [4.106, 6.438, 23.593], [2.358, 1.24, 21.652], [2.357, 7.734, 23.225], [2.745, 3.568, 16.563], [9.442, 3.662, 13.967], [9.357, 9.213, 21.843], [4.911, 8.702, 16.214], [5.86, 2.492, 23.234], [4.015, 5.375, 20.008], [6.004, 1.729, 19.601], [2.123, 8.444, 16.493], [2.154, 5.281, 19.271], [5.854, 6.492, 21.635], [5.525, 6.608, 14.885], [0.61, 5.075, 22.118], [2.358, 3.958, 21.837], [7.608, 8.881, 23.658], [0.608, 3.637, 23.652], [4.276, 0.074, 19.967], [9.357, 7.736, 23.226], [6.094, 8.645, 18.948], [2.508, 5.57, 17.388], [8.587, 8.196, 19.679], [1.133, 10.364, 19.894], [1.236, 3.388, 15.475], [2.673, 1.398, 19.525], [4.108, 10.327, 22.134], [9.757, 1.641, 18.33], [9.36, 6.488, 21.639], [9.446, 6.469, 19.337], [7.609, 10.328, 22.136], [5.859, 3.963, 21.839], [7.609, 1.195, 23.611], [2.358, 2.49, 23.234], [0.608, 10.327, 22.135], [9.362, 3.958, 21.835], [7.611, 5.075, 22.116], [0.611, 1.193, 23.611], [4.106, 8.879, 23.654], [9.422, 3.048, 19.608], [4.109, 1.193, 23.61], [7.217, 5.816, 19.567], [0.337, 4.755, 20.079], [2.434, 7.003, 14.609], [9.1, 4.59, 18.369], [5.859, 9.217, 21.847], [7.611, 3.638, 23.649], [5.858, 1.244, 21.652], [5.857, 7.735, 23.225], [2.77, 0.154, 17.9], [1.6, 8.917, 18.521], [6.716, 3.373, 17.285], [4.108, 5.074, 22.117], [2.357, 9.213, 21.843], [0.881, 7.038, 19.109], [9.359, 1.239, 21.653], [3.611, 7.973, 18.684], [7.606, 6.44, 23.589], [4.292, 2.612, 19.64], [3.715, 6.834, 16.19], [10.373, 9.171, 17.619], [3.953, 4.835, 15.565], [4.107, 3.636, 23.65], [7.263, 5.234, 17.606], [5.994, 2.127, 15.95], [5.33, 6.818, 19.506], [2.035, 3.241, 18.579], [8.555, 6.86, 17.306], [5.806, 0.847, 17.724], [6.431, 7.233, 12.188], [9.072, 8.37, 16.442], [7.128, 0.883, 14.82], [9.893, 5.614, 14.744], [10.33, 7.627, 15.363], [10.361, 5.046, 11.571], [7.458, 0.084, 20.002], [9.526, 0.218, 17.429], [5.926, 8.322, 14.778], [5.451, 6.13, 17.649], [5.113, 4.995, 14.249], [4.062, 2.177, 16.006], [0.62, 3.037, 13.887], [7.783, 3.59, 13.382], [7.549, 2.944, 19.983]]}, "structure_after_r2SCAN": {"cell_angstrom": [10.5, 10.5, 29.0], "elements": "O Si O Si O O Si Si O Si O Si O O O O Si O O O O Si Si O O O Si O O O O O Si O O O O Si O O O O Si O O Si Si Si O O O Si O O Si O O O O O O Si Si O O O O O Si Si Si Si O Hf O O Hf O O O Hf Hf O O O Hf O Hf O Hf O O Hf O O O O Hf O O O O O Hf Hf O O Hf Hf O O Hf Hf O Hf O O Hf O O O O O O O O Hf O Hf O Hf O O O O O O Hf O O O Hf Hf Hf O O O O Al O Ag O Ag O Al Al O Al O Al Al O", "tags": "001110000111110001010111100110010101011101101011111100110110000000000011112222222112121111212222121111112121222222222121111222211122121211112111111111111111111111", "positions_angstrom": [[10.264, 2.8, 5.619], [2.263, 7.018, 7.164], [4.244, 4.962, 12.731], [1.243, 8.192, 14.896], [3.897, 7.717, 11.132], [3.798, 2.827, 8.409], [10.419, 5.594, 7.659], [8.931, 3.667, 6.128], [3.517, 6.931, 6.161], [5.177, 8.335, 11.907], [3.501, 3.365, 10.88], [4.507, 2.635, 9.88], [6.095, 3.08, 9.963], [5.833, 9.306, 10.84], [2.628, 7.058, 8.744], [5.298, 7.05, 7.984], [6.586, 6.3, 8.577], [0.651, 1.433, 13.47], [7.691, 7.498, 8.642], [8.772, 6.669, 10.824], [1.378, 5.684, 6.98], [0.184, 10.523, 12.964], [7.431, 9.384, 18.867], [8.9, 2.754, 10.082], [0.539, 10.471, 11.362], [4.754, 1.205, 6.467], [3.985, 2.627, 6.804], [7.28, 0.788, 10.214], [9.044, 10.296, 13.14], [5.816, 10.239, 8.438], [1.142, 0.468, 6.25], [7.653, 8.924, 14.95], [9.658, 3.0, 8.689], [7.902, 9.774, 17.375], [2.437, 2.69, 6.256], [9.097, 11.211, 15.526], [10.167, 6.987, 8.436], [7.269, 6.198, 11.399], [1.627, 3.994, 12.69], [4.975, 8.991, 13.346], [7.506, 3.908, 5.342], [1.334, 8.139, 10.654], [5.848, 0.112, 9.976], [3.308, 9.922, 7.56], [7.415, 2.427, 12.227], [5.055, 7.336, 6.397], [0.532, 9.455, 10.122], [9.054, 7.566, 9.46], [6.426, 5.762, 10.083], [1.003, 9.365, 13.803], [9.478, 9.03, 9.898], [2.958, 4.495, 11.901], [1.452, 8.335, 6.656], [1.031, 9.946, 8.656], [2.598, 7.173, 10.359], [4.566, 1.06, 10.291], [5.306, 8.948, 6.174], [2.312, 5.702, 10.97], [7.557, 5.114, 12.488], [5.923, 6.235, 5.532], [10.247, 4.506, 8.842], [1.723, 9.815, 7.234], [6.281, 4.722, 6.103], [6.855, 5.044, 7.592], [4.933, 3.802, 6.175], [8.547, 2.899, 7.511], [9.44, 5.187, 6.438], [0.447, 2.175, 8.104], [0.943, 2.064, 6.535], [4.836, 10.209, 7.132], [8.111, 10.514, 14.456], [7.412, 2.325, 10.647], [6.418, 3.819, 14.595], [4.372, 9.797, 17.774], [0.409, 6.591, 23.387], [0.404, 9.033, 23.449], [9.158, 2.645, 23.026], [2.154, 6.64, 21.429], [3.904, 6.59, 23.386], [2.155, 1.393, 21.445], [2.154, 7.886, 23.018], [2.675, 3.67, 16.459], [9.432, 3.725, 13.867], [9.155, 9.365, 21.636], [4.804, 8.751, 16.105], [5.657, 2.645, 23.026], [3.816, 5.491, 19.82], [5.863, 1.885, 19.338], [2.026, 8.494, 16.336], [1.96, 5.437, 19.08], [5.652, 6.644, 21.428], [5.541, 6.678, 14.824], [0.408, 5.228, 21.91], [2.155, 4.111, 21.629], [7.406, 9.033, 23.451], [0.406, 3.79, 23.445], [4.069, 0.186, 19.776], [9.155, 7.889, 23.019], [5.94, 8.734, 18.774], [2.398, 5.684, 17.216], [8.466, 8.321, 19.442], [0.921, 10.468, 19.685], [1.154, 3.474, 15.418], [2.479, 1.507, 19.317], [3.906, 10.48, 21.927], [9.564, 1.715, 18.259], [9.158, 6.641, 21.432], [9.228, 6.537, 19.134], [7.407, 10.481, 21.929], [5.657, 4.116, 21.632], [7.407, 1.348, 23.404], [2.156, 2.643, 23.027], [0.406, 10.48, 21.927], [9.159, 4.111, 21.627], [7.409, 5.227, 21.908], [0.409, 1.346, 23.403], [3.904, 9.031, 23.447], [9.241, 3.14, 19.491], [3.907, 1.345, 23.402], [7.042, 5.91, 19.399], [0.134, 4.91, 19.876], [2.313, 7.05, 14.444], [8.872, 4.634, 18.192], [5.657, 9.369, 21.639], [7.409, 3.79, 23.441], [5.656, 1.397, 21.445], [5.655, 7.887, 23.018], [2.579, 0.259, 17.702], [1.364, 9.044, 18.286], [6.424, 3.332, 17.366], [3.905, 5.227, 21.91], [2.155, 9.366, 21.636], [0.653, 7.17, 18.839], [9.156, 1.392, 21.446], [3.419, 8.084, 18.566], [7.404, 6.593, 23.382], [4.12, 2.697, 19.354], [3.62, 6.905, 16.019], [10.24, 9.396, 17.196], [3.903, 4.913, 15.433], [3.905, 3.788, 23.443], [7.044, 5.226, 17.449], [5.843, 2.124, 15.846], [5.144, 6.93, 19.327], [1.848, 3.378, 18.439], [8.355, 6.89, 17.139], [5.665, 0.847, 17.527], [6.41, 7.302, 12.166], [8.904, 8.362, 16.298], [6.713, 0.83, 14.549], [9.844, 5.673, 14.6], [10.215, 7.652, 15.248], [10.446, 5.322, 11.692], [7.265, 0.195, 19.793], [9.307, 0.412, 17.193], [5.882, 8.414, 14.712], [5.27, 6.186, 17.51], [5.144, 5.07, 14.187], [3.944, 2.248, 15.846], [0.594, 3.084, 13.821], [7.762, 3.651, 13.361], [7.382, 3.061, 19.9]]}, "run_times": ["melt and quench of 2 cells with the learned potential PET-MAD, 64 runs (162 atoms): 2,179 to 6,500 s each on 4 vCPUs (AMD EPYC, Intel Xeon).", "r²SCAN relaxation, 127 runs (162 atoms): 92 to 948 s each on 16 vCPUs (AMD EPYC, Intel Xeon).", "HSE06 single point, 4 runs (162 atoms): 328 to 1,134 s each on 16 vCPUs (AMD EPYC, Intel Xeon)."]}